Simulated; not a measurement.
{"material": "amorphous Ge₂₉Sb₂₄Se₃₇Te₁₀", "family": "infrared chalcogenide glasses", "design": {"base": "Se", "second": "Ge", "second_percent": 29, "third": "Te", "third_percent": 10, "fourth": "Sb", "fourth_percent": 24}, "nominal_atomic_percent": {"Ge": 29.0, "Sb": 24.0, "Se": 37.0, "Te": 10.0}, "method": "A learned potential (a NEP) cooled 6 melts of about 100 atoms (starting temperature 1200 K) at 0.7 K/ps, under 0.3 GPa, and another, PET-MAD, annealed them. r²SCAN+rVV10 then relaxed each glass's atoms and volume at 0 K. The melts were cooled under a load, which was chosen to bring six trial glasses near their measured densities. So fast a quench leaves more disorder than a real glass has, and the composition may really crystallise or unmix. VASP then calculated the cells in r²SCAN+rVV10 at one k-point, without spin. A cell counts as relaxed if no force is over 0.15 eV/Å. A learned potential proposes how the ions follow a strain or a field, and directions in which it slides are pinned. That can leave one cell's modulus a fifth too high. The moduli are Voigt's averages, an upper bound. Neighbours are counted within 0.4 Å of the sum of their covalent radii but not across four-membered rings, and their means are over the atoms. The mean bond length averages each kind of bond's median. The formation energy is from the elements' crystals and molecules, whose runs had their own cutoff and k-meshes, with no correction. The electrons' responses are plain r²SCAN's. The spectrum is of independent electrons on a finer mesh, with the empty bands raised by HSE06's shift. Tauc's line is fitted where α is 100,000 to 400,000 per cm. The index is at 1550 nm, from that spectrum alone. The index leaves out the defects' absorption, below the Tauc gap or under 0.25 eV in r²SCAN. A nearly gapless cell's index can be a fifth from the others'.", "check_against_measurements": {"summary": "Against measurements on chalcogenide films and glasses, this method's mean error, and its root-mean-square error in a change, were: density 3% low and 4% (32 cases, and 1 with no value); Young's modulus 14% low and 20% (32 cases); index 7% high and 11% (18 cases); dielectric constant κ 4% high and 24% (8 cases, and 2 with no value); Tauc gap 22% low and 29% (27 cases). Over amorphous materials of all sorts, they were 1% high and 2% for 50 bond lengths, and 1% high and 13% for 53 coordination numbers. Between like materials the Tauc gap did no better than predicting no change. There were too few cases to judge dielectric constant κ. No formation energy or thermal conductivity was compared.", "properties": {"density": {"bar": "met", "least_change_taken_as_resolved": "10%"}, "Young's modulus": {"bar": "missed, with an error in a change of 20%, against a bar of 13% and 44% for predicting no change", "least_change_taken_as_resolved": "22%"}, "refractive index": {"bar": "missed, with an error in a change of 11%, against a bar of 3.5% and 22% for predicting no change", "least_change_taken_as_resolved": "13%"}, "mean bond length": {"bar": "missed, with an error in a change of 2.7% among films, against a bar of 2% and 22% for predicting no change", "least_change_taken_as_resolved": "4%"}, "mean coordination number": {"bar": "missed, with an error in a change of 13% (15% among films), against a bar of 10% and 69% for predicting no change", "least_change_taken_as_resolved": "17%"}}, "failed": {"Tauc gap, between like materials": "an error in a change of 29%, against a bar of 9% and 24% for predicting no change"}}, "remarks": ["Tauc's line is fitted to the cells' mean r²SCAN spectrum of independent electrons, raised by that much, where α is 100,000 to 400,000 cm⁻¹."], "caution": "Some of these results are doubtful; see the notes after them.", "density_g_per_cm3": {"mean": 5.21, "standard_error": 0.02, "cells": 6}, "youngs_modulus_gpa": {"mean": 26.559, "standard_error": 1.344, "cells": 6}, "refractive_index": {"mean": 4.113, "standard_error": 0.102, "cells": 4}, "static_dielectric_constant": {"mean": 27.417, "standard_error": 3.773, "cells": 3}, "tauc_gap_ev": {"mean": 0.759, "standard_error": 0.046, "cells": 4}, "mean_coordination": {"mean": 2.86, "standard_error": 0.012, "cells": 6}, "mean_bond_length_angstrom": {"mean": 2.598, "standard_error": 0.006, "cells": 6}, "formation_energy_ev_per_atom": {"mean": -0.074, "standard_error": 0.002, "cells": 6}, "reuss_lower_bound_on_youngs_modulus_gpa": 22.043, "neighbours": {"Ge": {"Ge": {"number": 0.816, "median_distance_angstrom": 2.506}, "Sb": {"number": 0.5, "median_distance_angstrom": 2.72}, "Se": {"number": 1.914, "median_distance_angstrom": 2.422}, "Te": {"number": 0.437, "median_distance_angstrom": 2.675}}, "Sb": {"Ge": {"number": 0.604, "median_distance_angstrom": 2.72}, "Sb": {"number": 1.083, "median_distance_angstrom": 2.916}, "Se": {"number": 1.056, "median_distance_angstrom": 2.645}, "Te": {"number": 0.424, "median_distance_angstrom": 2.871}}, "Se": {"Ge": {"number": 1.5, "median_distance_angstrom": 2.422}, "Sb": {"number": 0.685, "median_distance_angstrom": 2.645}}, "Te": {"Ge": {"number": 1.267, "median_distance_angstrom": 2.675}, "Sb": {"number": 1.017, "median_distance_angstrom": 2.871}}}, "spectrum": {"note": "Near and below the gap it includes the defect states that so fast a quench leaves.", "photon_energy_ev": [0.3, 0.8, 1.3, 1.8, 2.3, 2.8, 3.3, 3.8], "epsilon_2": [0.0, 3.133, 5.288, 9.021, 11.869, 13.54, 14.204, 13.524]}, "notes_on_the_results": {"remarks": ["Cell 2 gave no response to a field. The electrons didn't reach self-consistency.", "Cell 4's response to a field is kept, but is doubtful. Its gap in r²SCAN is under 0.25 eV on the spectrum's finer mesh, and defect levels often inflate such a cell's ε∞, which here is 17.1.", "Where a cell's gap on that mesh is over 0.25 eV, ε∞ is 12.7, 13.0.", "HSE06's highest filled and lowest empty levels at Γ, which may be a defect's, lie 0.75, 0.92, 0.82, 0.59 eV apart in the cells. It puts the six levels on each side of the gap 0.32 eV further apart, on average, than r²SCAN does.", "The cells' own indices are 3.926, 4.347, 3.966, 4.218, and those cells' mean density is 5.184 g/cm³.", "These cells' mean spectrum absorbs at the index's wavelength (α is about 30,000 cm⁻¹), so that figure is the real part."]}, "run_times": ["melt and quench on a learned NEP in LAMMPS, and an anneal on PET-MAD-S 1.6, 6 runs (100 atoms): 885 to 1,285 s each on 4 vCPUs (AMD EPYC).", "r²SCAN+rVV10 relaxation in VASP, 6 runs (100 atoms): 468 to 1,373 s each on 16 vCPUs (AMD EPYC, Intel Xeon).", "r²SCAN response to a field in VASP, 3 runs (100 atoms): 2,079 to 4,504 s each on 16 vCPUs (AMD EPYC, Intel Xeon).", "r²SCAN+rVV10 force constants in VASP, 3 runs (100 atoms): 511 to 601 s each on 16 vCPUs (AMD EPYC, Intel Xeon).", "r²SCAN+rVV10 elastic constants in VASP, 6 runs (100 atoms): 945 to 1,595 s each on 16 vCPUs (AMD EPYC, Intel Xeon).", "HSE06 levels in VASP, 4 runs (100 atoms): 144 to 282 s each on 16 vCPUs (AMD EPYC).", "r²SCAN optical spectrum in VASP, 4 runs (100 atoms): 590 to 811 s each on 16 vCPUs (AMD EPYC).", "r²SCAN response to a field in VASP, with no result: 8,765 s on 16 vCPUs (AMD EPYC)."]}